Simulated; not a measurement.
{"formula": "TiCl4", "space_group": "P2_1/c", "property": "the formation energy and the cohesive energy", "method": {"name": "the RPA on formation and cohesion, starting from the crystal as relaxed in r²SCAN+rVV10", "program": "VASP 6.6.1", "as_run": ["VASP calculated the energy by the RPA, with exact exchange, on r²SCAN's orbitals, for the structure that r²SCAN+rVV10 relaxed, and moved no atom."], "by_quantity": ["formation energy: RPA; from hcp Ti", "cohesive energy: RPA"], "in_general": "Exact exchange plus correlation in the random-phase approximation (RPA), on r²SCAN's orbitals, for the relaxed crystal, its elements and most free atoms, without vibrations. It takes metals and magnets. In our tests it missed 41 measured formation enthalpies by 0.05 eV per atom on average, and r²SCAN by 0.07. Twelve light insulators' cohesive energies were 0.1 to 0.4 eV per atom below the measurements in Goldzak et al. (2022). VASP gives the exchange and correlation energies. In a second check, our DFT code repeats them for the crystal and most elements, but no free atom. Our own scripts combine and extrapolate runs with several cutoffs, k-meshes, boxes and frozen cores.", "caveats": ["The error is judged from the changes with the k-mesh and from tests against a second program. The cohesive energy's error also has an allowance for the free atoms, which is largest, and partly a guess, for an open d shell. Both errors leave out the RPA's own error.", "The RPA's orbitals, r²SCAN's and not PBEsol's, were chosen here partly because they matched measured energies and volumes slightly better, in tests that may have included this crystal."]}, "notes": ["VASP calculated the energy by the RPA, with exact exchange, on r²SCAN's orbitals, for the structure that r²SCAN+rVV10 relaxed, and moved no atom.", "The error is judged from the changes with the k-mesh and from tests against a second program. The cohesive energy's error also has an allowance for the free atoms, which is largest, and partly a guess, for an open d shell. Both errors leave out the RPA's own error. Between two forms of one formula the elements cancel, which usually leaves an error of 0.01 to 0.025 eV per atom. The calculations went as far as 12 k-points for TiCl₄, with reduced cutoffs on the finest mesh."], "values": {"formation_energy_by_the_RPA_in_eV_per_atom": "-1.68 (from hcp Ti)", "cohesive_energy_by_the_RPA_in_eV_per_atom": 3.53}, "structure": {"cell": {"a": 9.558, "b": 6.406, "c": 9.577, "beta": 102.05}, "sites": [["Ti", "4e", 0.25, 0.0786, 0.3698], ["Cl", "4e", 0.0676, 0.0767, 0.1911], ["Cl", "4e", 0.1916, 0.581, 0.0495], ["Cl", "4e", 0.311, 0.1009, 0.9274], ["Cl", "4e", 0.427, 0.5832, 0.8065]], "relaxed_in": "r²SCAN+rVV10", "starting_structure": "a measured one from the Crystallography Open Database"}, "notes_on_the_results": {"notes": ["Formation energy by the RPA: −1.68 ± 0.03 eV per atom, from hcp Ti (space group P6_3/mmc) and Cl₂ molecules, whose energies were found beforehand. Solid Ti is as r²SCAN+rVV10 relaxed it.", "r²SCAN+rVV10 itself gives a formation energy of −1.886 eV per atom, from ω-Ti (space group P6/mmm, lower in r²SCAN+rVV10 than its usual form).", "Cohesive energy by the RPA: 3.53 ± 0.13 eV per atom, from free atoms, without zero-point motion. For comparison, it gives 4.6 ± 0.6 for hcp Ti and 1.16 for Cl₂ molecules, in eV per atom.", "r²SCAN+rVV10 itself gives a cohesive energy of 3.92 eV per atom. On the same structure as the RPA, exact exchange alone gives 1.9 eV per atom."], "on_the_method": {"uncertainty_of_the_calculation": {"formation energy": "0.03 eV per atom", "cohesive energy": "0.13 eV per atom"}}}, "run_times": {"this_calculation": ["Choice of k-meshes: 2 s on 4 vCPUs (AMD EPYC).", "VASP, r²SCAN ground state, 4 runs (20 atoms): from 64 s (4 k-points) to 13 min (6×6×6 k-mesh) on 16 vCPUs, summing to 18 min.", "VASP, RPA@r²SCAN total energy with its ground state (20 atoms, 2 k-points, 460 eV cutoff, all bands, 307 eV response cutoff): 5.2 h on 32 vCPUs (Intel Xeon).", "VASP, RPA@r²SCAN total energy at reduced cutoffs with its ground state, 3 runs (20 atoms, 380 eV cutoff, bands to 220 eV, 150 eV response cutoff): from 13 min (2 k-points) to 4.3 h (12 k-points) on 32 vCPUs, summing to 5.2 h.", "Together these used 340 vCPU-hours."]}}